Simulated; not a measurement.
{"formula": "Mo2Ga", "space_group": "I4/mmm", "property": "orbital make-up of the electronic states", "method": {"name": "r²SCAN, with Löwdin's projections of the states", "program": "our DFT code", "known_error": "In our tests on 61 crystals, our DFT code and VASP agreed within 0.05 eV on a centre and 1 point on a share nine times in ten, but another choice of orbitals often changes a share by 10 to 60% of itself, and typically moves a centre by 0.1 eV, or by 0.3 for an early metal's d and 0.7 for a metal's p."}, "notes": ["Our DFT code projects the states on free atoms' orbitals, made orthogonal by Löwdin's method, and our own script averages over energy, so counts and shares are approximate.", "A shell's centre is the mean energy of the middle 80% of its filled states, over all its element's atoms, and its marks are the means around their 10% and 90% points. Its count includes its share of the bonds, so a formally empty shell has one too.", "Energies are from the Fermi level, and states are counted down to −17 eV. A shell may have gaps between its marks, so its centre is a mean and needn't be a level. Weight in a distant band can pull a mark far out, and the centre too.", "Densities of states are of both spins, and are converged to about 5%, except beside narrow peaks and in dips. Those at the Fermi level are averaged over about 0.1 eV, so beside a steep edge they take in its tail.", "The rest of the states lies in shells that aren't named, such as most elements' outer s, or in no orbital, as between the atoms. Most metals' empty p shells aren't projected on, so their neighbours' counts and shares take in part of that weight."], "values": {"filled_shells": {"Mo 4d": {"electrons_per_atom": 5.2, "centre_eV": -2.56, "lower_mark_eV": -5.0, "upper_mark_eV": -0.6}, "Ga 4s": {"electrons_per_atom": 1.0, "centre_eV": -7.44, "lower_mark_eV": -9.0, "upper_mark_eV": -3.4}, "Ga 4p": {"electrons_per_atom": 2.2, "centre_eV": -3.41, "lower_mark_eV": -6.4, "upper_mark_eV": -1.2}}, "states_at_the_fermi_level_per_eV_per_atom": 0.84, "mean_states_per_eV_per_atom_in_ranges_from_the_fermi_level": {"−1.5 to 0 eV": 0.73, "−0.3 to 0 eV": 0.79, "0 to 0.3 eV": 0.68, "0 to 1.5 eV": 0.57}, "shares_at_the_fermi_level_percent": {"Mo 4d": 93, "Ga 4p": 3, "Ga 4s": 1, "the rest": 3}, "states_at_the_fermi_level_per_eV_per_atom_of_its_element": {"Mo 4d": 1.17, "Ga 4s": 0.018, "Ga 4p": 0.082}}, "structure": {"cell": {"a": 3.248, "c": 8.687}, "sites": [["Mo", "4e", 0, 0, 0.3267], ["Ga", "2a", 0, 0, 0]], "relaxed_in": "r²SCAN", "starting_structure": "a calculated one from the Alexandria database"}, "ground_state": {"method": "r²SCAN", "program": "our DFT code", "energy_above_hull_meV_per_atom": 102, "magnetic_order": "none"}, "notes_on_the_results": {"notes": ["Within 1.5 eV of the Fermi level the density of states, per eV and atom and averaged over about 0.1 eV, is highest (1.23) at −1.15 eV. Within 1.5 eV of the Fermi level it is lowest (0.38) at −0.40 eV."]}, "run_times": {"this_property": ["Our DFT code, r²SCAN single point with density of states (3 atoms, 12×12×12 k-mesh, 22×22×22 k-mesh for the density of states): 33 s on 4 vCPUs (Intel Xeon)."]}}